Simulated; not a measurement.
{"material": "amorphous Sc₀.₈Si₀.₂O₀.₉₇N₀.₄₂ on GaN", "family": "amorphous insulators on GaN and silicon carbide", "design": {"channel": "GaN", "host": "Sc", "guest": "Si", "share": 0.2, "nitrogen": 0.3}, "what": "one periodic stack of amorphous Sc₀.₈Si₀.₂O₀.₉₇N₀.₄₂ and GaN(0001), with two interfaces", "formula": "Ga120Sc40H18N144O53Si10", "method": "Quenched from the melt with the learned potential PET-MAD, and partly relaxed in r²SCAN with the channel's inner planes held. The barriers use this stack's line-up, HSE06 edges for the channel, and dielectric-dependent PBE0 edges for the vibrating glass. The channel is two mirrored halves, whose backs are capped with hydrogen and face each other across a gap.", "check_against_measurements": {"summary": "Barriers for holes were compared with 18 photoemission values from three groups, mostly of simple oxides on GaN. A change of insulator within one group's values was 0.63 eV off, against 1.03 eV for predicting no change, but among the metal oxides alone it was hardly better than predicting no change. Barriers for electrons failed the same check (1.6 eV off, no better than no change), and oxynitrides, the interface's own dipole and the other properties are unchecked.", "properties": {"barrier for holes": {"bar": "missed, with an error in a change of 0.63 eV, where 0.5 was allowed and predicting no change gives 1.03", "least_change_taken_as_resolved": "0.65 eV"}}, "failed": {"barrier for electrons": "an error in a change of 1.63 eV, against a bar of 0.50 and 1.60 for predicting no change"}}, "known_limit": "Against 12 measured cases on GaN and SiC, ten of this method's conduction edges were within about 0.8 eV, as often high as low. MgO's was about 3 eV too low, and that of an oxide of Al and Ti 1.5 eV too high. So a change in the barrier for electrons between insulators was no better than predicting none.", "caveats": ["By our own rule, a cell is partly crystallised if its cations' strongest Bragg peak is over half a perfect crystal's. Glassy ones have 0.15 to 0.4 of it, and some lie between.", "The hybrid's gaps of these glasses can miss those of real films by about 2 eV either way. Silica's is 9.9 eV against a measured 8.9 (Afanas'ev and Stesmans, 2000), and MgO's barriers on GaN are 2.3 eV for holes and 0.1 for electrons, against a measured 1.2 and 2.8 (Supardan and colleagues, 2019)."], "quench_ps": 13.8, "partly_crystallised": false, "strongest_bragg_peak_of_the_cations": 0.262, "barriers_ev": {"electrons": 1.68, "holes": -0.115}, "r2scan_gap_at_one_k_point_ev": 0.974, "largest_force_left_ev_angstrom": 0.117, "structure_from_learned_potential": {"lattice_angstrom": [[9.567, 5.524, 0.0], [-9.567, 5.524, 0.0], [0.0, 0.0, 46.798]], "sites_fractional": [["Ga", 0.0082, 0.5071, 0.6005], ["Ga", 0.1737, 0.8432, 0.6027], ["Ga", 0.0045, 0.0017, 0.5985], ["Ga", 0.1679, 0.3324, 0.5908], ["Ga", 0.3381, 0.6747, 0.6], ["Ga", 0.3438, 0.1857, 0.6003], ["Ga", 0.5146, 0.509, 0.6], ["Ga", 0.6723, 0.8342, 0.6028], ["Ga", 0.5052, 0.0066, 0.5985], ["Ga", 0.6693, 0.3375, 0.5981], ["Ga", 0.8412, 0.6716, 0.5974], ["Ga", 0.8337, 0.1723, 0.5984], ["N", 0.1733, 0.6748, 0.5865], ["N", 0.3396, 0.0123, 0.587], ["N", 0.1696, 0.1676, 0.5842], ["N", 0.3379, 0.5033, 0.5884], ["N", 0.5064, 0.8357, 0.5866], ["N", 0.5061, 0.3446, 0.5838], ["N", 0.6724, 0.6742, 0.5851], ["N", 0.8353, 0.003, 0.5873], ["N", 0.6709, 0.171, 0.5842], ["N", 0.8414, 0.5028, 0.5858], ["N", 0.0082, 0.839, 0.5853], ["N", 0.0029, 0.3376, 0.5854], ["Ga", 0.1673, 0.6685, 0.5446], ["Ga", 0.3336, 0.0012, 0.5449], ["Ga", 0.1673, 0.1642, 0.5425], ["Ga", 0.3366, 0.5028, 0.5434], ["Ga", 0.5019, 0.8341, 0.5445], ["Ga", 0.5003, 0.3342, 0.5433], ["Ga", 0.6674, 0.6682, 0.5438], ["Ga", 0.8327, 0.9993, 0.5446], ["Ga", 0.6665, 0.167, 0.5433], ["Ga", 0.8342, 0.5, 0.544], ["Ga", 0.0018, 0.8339, 0.5439], ["Ga", 0.9979, 0.334, 0.5429], ["N", 0.0, 0.5, 0.5304], ["N", 0.1667, 0.8333, 0.5304], ["N", 0.0, 0.0, 0.5304], ["N", 0.1667, 0.3333, 0.5304], ["N", 0.3333, 0.6667, 0.5304], ["N", 0.3333, 0.1667, 0.5304], ["N", 0.5, 0.5, 0.5304], ["N", 0.6667, 0.8333, 0.5304], ["N", 0.5, 0.0, 0.5304], ["N", 0.6667, 0.3333, 0.5304], ["N", 0.8333, 0.6667, 0.5304], ["N", 0.8333, 0.1667, 0.5304], ["Ga", 0.0, 0.5, 0.4885], ["Ga", 0.1667, 0.8333, 0.4885], ["Ga", 0.0, 0.0, 0.4885], ["Ga", 0.1667, 0.3333, 0.4885], ["Ga", 0.3333, 0.6667, 0.4885], ["Ga", 0.3333, 0.1667, 0.4885], ["Ga", 0.5, 0.5, 0.4885], ["Ga", 0.6667, 0.8333, 0.4885], ["Ga", 0.5, 0.0, 0.4885], ["Ga", 0.6667, 0.3333, 0.4885], ["Ga", 0.8333, 0.6667, 0.4885], ["Ga", 0.8333, 0.1667, 0.4885], ["N", 0.1667, 0.6667, 0.4749], ["N", 0.3333, 1.0, 0.4749], ["N", 0.1667, 0.1667, 0.4749], ["N", 0.3333, 0.5, 0.4749], ["N", 0.5, 0.8333, 0.4749], ["N", 0.5, 0.3333, 0.4749], ["N", 0.6667, 0.6667, 0.4749], ["N", 0.8333, 1.0, 0.4749], ["N", 0.6667, 0.1667, 0.4749], ["N", 0.8333, 0.5, 0.4749], ["N", 0.0, 0.8333, 0.4749], ["N", 1.0, 0.3333, 0.4749], ["Ga", 0.1667, 0.6667, 0.4331], ["Ga", 0.3333, 1.0, 0.4331], ["Ga", 0.1667, 0.1667, 0.4331], ["Ga", 0.3333, 0.5, 0.4331], ["Ga", 0.5, 0.8333, 0.4331], ["Ga", 0.5, 0.3333, 0.4331], ["Ga", 0.6667, 0.6667, 0.4331], ["Ga", 0.8333, 1.0, 0.4331], ["Ga", 0.6667, 0.1667, 0.4331], ["Ga", 0.8333, 0.5, 0.4331], ["Ga", 0.0, 0.8333, 0.4331], ["Ga", 1.0, 0.3333, 0.4331], ["N", 0.0, 0.5, 0.4194], ["N", 0.1667, 0.8333, 0.4194], ["N", 0.0, 0.0, 0.4194], ["N", 0.1667, 0.3333, 0.4194], ["N", 0.3333, 0.6667, 0.4194], ["N", 0.3333, 0.1667, 0.4194], ["N", 0.5, 0.5, 0.4194], ["N", 0.6667, 0.8333, 0.4194], ["N", 0.5, 0.0, 0.4194], ["N", 0.6667, 0.3333, 0.4194], ["N", 0.8333, 0.6667, 0.4194], ["N", 0.8333, 0.1667, 0.4194], ["Ga", 0.0, 0.5, 0.3776], ["Ga", 0.1667, 0.8333, 0.3776], ["Ga", 0.0, 0.0, 0.3776], ["Ga", 0.1667, 0.3333, 0.3776], ["Ga", 0.3333, 0.6667, 0.3776], ["Ga", 0.3333, 0.1667, 0.3776], ["Ga", 0.5, 0.5, 0.3776], ["Ga", 0.6667, 0.8333, 0.3776], ["Ga", 0.5, 0.0, 0.3776], ["Ga", 0.6667, 0.3333, 0.3776], ["Ga", 0.8333, 0.6667, 0.3776], ["Ga", 0.8333, 0.1667, 0.3776], ["N", 0.1667, 0.6667, 0.3639], ["N", 0.3333, 1.0, 0.3639], ["N", 0.1667, 0.1667, 0.3639], ["N", 0.3333, 0.5, 0.3639], ["N", 0.5, 0.8333, 0.3639], ["N", 0.5, 0.3333, 0.3639], ["N", 0.6667, 0.6667, 0.3639], ["N", 0.8333, 1.0, 0.3639], ["N", 0.6667, 0.1667, 0.3639], ["N", 0.8333, 0.5, 0.3639], ["N", 0.0, 0.8333, 0.3639], ["N", 1.0, 0.3333, 0.3639], ["H", 0.3333, 1.0, 0.3421], ["H", 0.1667, 0.1667, 0.3421], ["H", 0.3333, 0.5, 0.3421], ["H", 0.5, 0.8333, 0.3421], ["H", 0.6667, 0.6667, 0.3421], ["H", 0.6667, 0.1667, 0.3421], ["H", 0.8333, 0.5, 0.3421], ["H", 0.0, 0.8333, 0.3421], ["H", 1.0, 0.3333, 0.3421], ["Ga", 0.9934, 0.4974, 0.9996], ["Ga", 0.1629, 0.8289, 0.0077], ["Ga", 0.9997, 0.9986, 0.9984], ["Ga", 0.1654, 0.3359, 0.9992], ["Ga", 0.334, 0.664, 0.9977], ["Ga", 0.3273, 0.1651, 0.9977], ["Ga", 0.4984, 0.5003, 0.9991], ["Ga", 0.6639, 0.8311, 0.9981], ["Ga", 0.4949, 0.9945, 0.9986], ["Ga", 0.6642, 0.3331, 0.999], ["Ga", 0.8286, 0.6622, 0.0011], ["Ga", 0.8295, 0.165, 0.0024], ["N", 0.1669, 0.6634, 0.0135], ["N", 0.3301, 0.9996, 0.0126], ["N", 0.1641, 0.166, 0.0134], ["N", 0.3324, 0.5006, 0.0137], ["N", 0.4968, 0.8304, 0.0132], ["N", 0.4951, 0.3299, 0.0122], ["N", 0.6643, 0.6655, 0.0135], ["N", 0.8318, 0.9961, 0.0138], ["N", 0.6589, 0.1638, 0.0131], ["N", 0.8289, 0.498, 0.0149], ["N", 0.9962, 0.8304, 0.014], ["N", 0.9976, 0.3338, 0.0142], ["Ga", 0.1672, 0.6639, 0.056], ["Ga", 0.3354, 0.0026, 0.0558], ["Ga", 0.1665, 0.1669, 0.0549], ["Ga", 0.3334, 0.5002, 0.0551], ["Ga", 0.4998, 0.8326, 0.0548], ["Ga", 0.4996, 0.3333, 0.0545], ["Ga", 0.6657, 0.6666, 0.0552], ["Ga", 0.833, 0.9988, 0.0552], ["Ga", 0.6656, 0.1668, 0.0552], ["Ga", 0.8327, 0.4994, 0.0558], ["Ga", 0.9976, 0.8333, 0.0564], ["Ga", 0.0003, 0.3335, 0.0555], ["N", 0.0, 0.5, 0.0692], ["N", 0.1667, 0.8333, 0.0692], ["N", 0.0, 0.0, 0.0692], ["N", 0.1667, 0.3333, 0.0692], ["N", 0.3333, 0.6667, 0.0692], ["N", 0.3333, 0.1667, 0.0692], ["N", 0.5, 0.5, 0.0692], ["N", 0.6667, 0.8333, 0.0692], ["N", 0.5, 0.0, 0.0692], ["N", 0.6667, 0.3333, 0.0692], ["N", 0.8333, 0.6667, 0.0692], ["N", 0.8333, 0.1667, 0.0692], ["Ga", 0.0, 0.5, 0.111], ["Ga", 0.1667, 0.8333, 0.111], ["Ga", 0.0, 0.0, 0.111], ["Ga", 0.1667, 0.3333, 0.111], ["Ga", 0.3333, 0.6667, 0.111], ["Ga", 0.3333, 0.1667, 0.111], ["Ga", 0.5, 0.5, 0.111], ["Ga", 0.6667, 0.8333, 0.111], ["Ga", 0.5, 0.0, 0.111], ["Ga", 0.6667, 0.3333, 0.111], ["Ga", 0.8333, 0.6667, 0.111], ["Ga", 0.8333, 0.1667, 0.111], ["N", 0.1667, 0.6667, 0.1247], ["N", 0.3333, 1.0, 0.1247], ["N", 0.1667, 0.1667, 0.1247], ["N", 0.3333, 0.5, 0.1247], ["N", 0.5, 0.8333, 0.1247], ["N", 0.5, 0.3333, 0.1247], ["N", 0.6667, 0.6667, 0.1247], ["N", 0.8333, 1.0, 0.1247], ["N", 0.6667, 0.1667, 0.1247], ["N", 0.8333, 0.5, 0.1247], ["N", 0.0, 0.8333, 0.1247], ["N", 1.0, 0.3333, 0.1247], ["Ga", 0.1667, 0.6667, 0.1665], ["Ga", 0.3333, 1.0, 0.1665], ["Ga", 0.1667, 0.1667, 0.1665], ["Ga", 0.3333, 0.5, 0.1665], ["Ga", 0.5, 0.8333, 0.1665], ["Ga", 0.5, 0.3333, 0.1665], ["Ga", 0.6667, 0.6667, 0.1665], ["Ga", 0.8333, 1.0, 0.1665], ["Ga", 0.6667, 0.1667, 0.1665], ["Ga", 0.8333, 0.5, 0.1665], ["Ga", 0.0, 0.8333, 0.1665], ["Ga", 1.0, 0.3333, 0.1665], ["N", 0.0, 0.5, 0.1802], ["N", 0.1667, 0.8333, 0.1802], ["N", 0.0, 0.0, 0.1802], ["N", 0.1667, 0.3333, 0.1802], ["N", 0.3333, 0.6667, 0.1802], ["N", 0.3333, 0.1667, 0.1802], ["N", 0.5, 0.5, 0.1802], ["N", 0.6667, 0.8333, 0.1802], ["N", 0.5, 0.0, 0.1802], ["N", 0.6667, 0.3333, 0.1802], ["N", 0.8333, 0.6667, 0.1802], ["N", 0.8333, 0.1667, 0.1802], ["Ga", 0.0, 0.5, 0.222], ["Ga", 0.1667, 0.8333, 0.222], ["Ga", 0.0, 0.0, 0.222], ["Ga", 0.1667, 0.3333, 0.222], ["Ga", 0.3333, 0.6667, 0.222], ["Ga", 0.3333, 0.1667, 0.222], ["Ga", 0.5, 0.5, 0.222], ["Ga", 0.6667, 0.8333, 0.222], ["Ga", 0.5, 0.0, 0.222], ["Ga", 0.6667, 0.3333, 0.222], ["Ga", 0.8333, 0.6667, 0.222], ["Ga", 0.8333, 0.1667, 0.222], ["N", 0.1667, 0.6667, 0.2357], ["N", 0.3333, 1.0, 0.2357], ["N", 0.1667, 0.1667, 0.2357], ["N", 0.3333, 0.5, 0.2357], ["N", 0.5, 0.8333, 0.2357], ["N", 0.5, 0.3333, 0.2357], ["N", 0.6667, 0.6667, 0.2357], ["N", 0.8333, 1.0, 0.2357], ["N", 0.6667, 0.1667, 0.2357], ["N", 0.8333, 0.5, 0.2357], ["N", 0.0, 0.8333, 0.2357], ["N", 1.0, 0.3333, 0.2357], ["H", 0.3333, 1.0, 0.2575], ["H", 0.1667, 0.1667, 0.2575], ["H", 0.3333, 0.5, 0.2575], ["H", 0.5, 0.8333, 0.2575], ["H", 0.6667, 0.6667, 0.2575], ["H", 0.6667, 0.1667, 0.2575], ["H", 0.8333, 0.5, 0.2575], ["H", 0.0, 0.8333, 0.2575], ["H", 1.0, 0.3333, 0.2575], ["Sc", 0.6647, 0.1832, 0.6604], ["O", 0.7566, 0.6506, 0.8001], ["Sc", 0.5092, 0.6632, 0.9325], ["O", 0.3506, 0.7998, 0.691], ["Si", 0.4411, 0.9505, 0.7088], ["O", 0.7664, 0.8439, 0.7589], ["N", 0.2438, 0.3603, 0.7807], ["O", 0.2205, 0.0747, 0.8248], ["N", 0.47, 0.7997, 0.9029], ["O", 0.4935, 0.6454, 0.7988], ["O", 0.8269, 0.652, 0.9602], ["O", 0.8307, 0.6765, 0.6356], ["Sc", 0.1638, 0.0195, 0.9291], ["O", 0.6083, 0.3026, 0.8876], ["O", 0.4703, 0.4852, 0.7423], ["Sc", 0.1187, 0.4899, 0.9375], ["Sc", 0.1967, 0.0394, 0.657], ["Sc", 0.8027, 0.3067, 0.8904], ["N", 0.3388, 0.2448, 0.6395], ["Sc", 0.8288, 0.8271, 0.939], ["N", 0.3254, 0.2187, 0.7392], ["O", 0.3756, 0.9981, 0.7915], ["O", 0.9738, 0.8198, 0.9022], ["O", 0.5911, 0.7717, 0.8454], ["O", 0.034, 0.1089, 0.7445], ["Sc", 0.4812, 0.0967, 0.8896], ["O", 0.0454, 0.5069, 0.6391], ["Sc", 0.9019, 0.6051, 0.8204], ["O", 0.7764, 0.0966, 0.7589], ["O", 0.9794, 0.3064, 0.9114], ["O", 0.4737, 0.4025, 0.8477], ["N", 0.7926, 0.6385, 0.8577], ["Sc", 0.7975, 0.1794, 0.7194], ["Sc", 0.5191, 0.8532, 0.6622], ["O", 0.3148, 0.1621, 0.9574], ["O", 0.7444, 0.6483, 0.6863], ["Sc", 0.8288, 0.5399, 0.7038], ["N", 0.2008, 0.4343, 0.687], ["O", 0.6897, 0.3706, 0.9601], ["N", 0.245, 0.5068, 0.8492], ["Sc", 0.5295, 0.3331, 0.7254], ["N", 0.6859, 0.8203, 0.6462], ["O", 0.3657, 0.047, 0.7038], ["N", 0.627, 0.3113, 0.6364], ["Sc", 0.4224, 0.2211, 0.8233], ["N", 0.0069, 0.989, 0.958], ["N", 0.9808, 0.5185, 0.9603], ["Sc", 0.2548, 0.5355, 0.7997], ["N", 0.6568, 0.8222, 0.9576], ["O", 0.4249, 0.4582, 0.9039], ["N", 0.6231, 0.9322, 0.7973], ["Sc", 0.9917, 0.167, 0.9448], ["N", 0.1643, 0.3438, 0.9589], ["Sc", 0.657, 0.8884, 0.8834], ["O", 0.3672, 0.7735, 0.8237], ["O", 0.8303, 0.0048, 0.9149], ["Sc", 0.3244, 0.4738, 0.6538], ["O", 0.4309, 0.9169, 0.7426], ["Sc", 0.296, 0.6896, 0.87], ["Sc", 0.0248, 0.3752, 0.8437], ["Sc", 0.867, 0.0343, 0.6576], ["O", 0.3232, 0.6564, 0.9572], ["O", 0.3488, 0.6664, 0.6409], ["Si", 0.8397, 0.7791, 0.8799], ["O", 0.932, 0.4799, 0.8599], ["Sc", 0.9642, 0.1445, 0.8858], ["Si", 0.8315, 0.509, 0.9492], ["Sc", 0.2973, 0.3785, 0.8681], ["O", 0.4808, 0.9703, 0.9592], ["O", 0.0437, 0.4006, 0.8027], ["N", 0.5392, 0.5214, 0.6429], ["N", 0.5152, 0.3605, 0.7854], ["Sc", 0.2271, 0.8268, 0.7679], ["O", 0.6515, 0.0897, 0.901], ["Sc", 0.1622, 0.5377, 0.7252], ["Si", 0.3726, 0.3498, 0.7646], ["Sc", 0.1781, 0.6946, 0.6624], ["O", 0.1563, 0.0787, 0.6961], ["O", 0.4841, 0.5028, 0.9597], ["O", 0.082, 0.774, 0.801], ["Si", 0.7038, 0.6709, 0.654], ["O", 0.8206, 0.1526, 0.9632], ["Si", 0.2413, 0.0581, 0.7238], ["Sc", 0.6137, 0.5987, 0.8299], ["O", 0.1584, 0.7609, 0.8574], ["Sc", 0.5547, 0.0465, 0.7731], ["O", 0.5354, 0.0001, 0.6371], ["O", 0.0411, 0.5806, 0.6971], ["Sc", 0.648, 0.6279, 0.7633], ["N", 0.1412, 0.9117, 0.7424], ["O", 0.8865, 0.9312, 0.8632], ["O", 0.5331, 0.3452, 0.685], ["Sc", 0.0286, 0.2485, 0.7746], ["O", 0.4391, 0.0782, 0.8481], ["N", 0.7324, 0.5074, 0.7435], ["Sc", 0.0147, 0.653, 0.8881], ["O", 0.6345, 0.2427, 0.7535], ["O", 0.8543, 0.2024, 0.8613], ["Sc", 0.1124, 0.2331, 0.7109], ["Sc", 0.3267, 0.3352, 0.9403], ["O", 0.8246, 0.5096, 0.9136], ["O", 0.8365, 0.1872, 0.6385], ["Sc", 0.2628, 0.9069, 0.8288], ["Sc", 0.6618, 0.0063, 0.9411], ["O", 0.2223, 0.6374, 0.7624], ["Si", 0.5118, 0.3504, 0.6509], ["N", 0.1834, 0.8566, 0.6426], ["N", 0.9289, 0.1673, 0.6898], ["N", 0.6048, 0.0266, 0.6941], ["Sc", 0.0322, 0.0453, 0.8316], ["O", 0.7981, 0.3355, 0.6917], ["O", 0.3043, 0.9721, 0.9119], ["N", 0.6931, 0.7228, 0.9013], ["O", 0.0246, 0.0304, 0.6379], ["N", 0.1719, 0.6427, 0.9068], ["Sc", 0.6328, 0.492, 0.891], ["Sc", 0.9874, 0.3741, 0.6731], ["Si", 0.6811, 0.39, 0.7727], ["Si", 0.7709, 0.9715, 0.7796], ["O", 0.0184, 0.3452, 0.7357], ["O", 0.7874, 0.4227, 0.7988], ["N", 0.9304, 0.0388, 0.7961], ["Sc", 0.9891, 0.936, 0.7628], ["Sc", 0.3305, 0.8125, 0.9304], ["O", 0.1033, 0.2242, 0.8526], ["Si", 0.5193, 0.7903, 0.8161], ["O", 0.1534, 0.1778, 0.9101]]}, "structure_after_r2scan": {"lattice_angstrom": [[9.567, 5.524, 0.0], [-9.567, 5.524, 0.0], [0.0, 0.0, 46.798]], "sites_fractional": [["Ga", 0.0075, 0.505, 0.6008], ["Ga", 0.172, 0.841, 0.6031], ["Ga", 0.0023, 0.0007, 0.5987], ["Ga", 0.167, 0.3308, 0.5916], ["Ga", 0.3363, 0.673, 0.6004], ["Ga", 0.3433, 0.1843, 0.6009], ["Ga", 0.513, 0.5076, 0.6006], ["Ga", 0.6704, 0.8322, 0.6033], ["Ga", 0.5038, 0.005, 0.5989], ["Ga", 0.6681, 0.3359, 0.5986], ["Ga", 0.8393, 0.6699, 0.5982], ["Ga", 0.8323, 0.1712, 0.5993], ["N", 0.172, 0.6731, 0.5866], ["N", 0.3383, 0.0106, 0.5871], ["N", 0.1691, 0.1662, 0.5845], ["N", 0.337, 0.5023, 0.5882], ["N", 0.5048, 0.8343, 0.5868], ["N", 0.5048, 0.3434, 0.5841], ["N", 0.6711, 0.6725, 0.5853], ["N", 0.8334, 0.0021, 0.5874], ["N", 0.6698, 0.1697, 0.5845], ["N", 0.8407, 0.502, 0.5861], ["N", 0.0059, 0.8375, 0.5856], ["N", 0.0017, 0.3355, 0.5855], ["Ga", 0.1673, 0.6685, 0.5449], ["Ga", 0.3336, 0.0012, 0.5452], ["Ga", 0.1673, 0.1642, 0.543], ["Ga", 0.3365, 0.5027, 0.5438], ["Ga", 0.5017, 0.8339, 0.5448], ["Ga", 0.5003, 0.3342, 0.5436], ["Ga", 0.6673, 0.668, 0.5442], ["Ga", 0.8323, 0.9993, 0.5449], ["Ga", 0.6665, 0.1669, 0.5436], ["Ga", 0.8342, 0.5002, 0.5444], ["Ga", 0.0015, 0.8335, 0.5443], ["Ga", 0.9978, 0.3337, 0.5433], ["N", 0.0, 0.5, 0.5304], ["N", 0.1667, 0.8333, 0.5304], ["N", 0.0, 0.0, 0.5304], ["N", 0.1667, 0.3333, 0.5304], ["N", 0.3333, 0.6667, 0.5304], ["N", 0.3333, 0.1667, 0.5304], ["N", 0.5, 0.5, 0.5304], ["N", 0.6667, 0.8333, 0.5304], ["N", 0.5, 0.0, 0.5304], ["N", 0.6667, 0.3333, 0.5304], ["N", 0.8333, 0.6667, 0.5304], ["N", 0.8333, 0.1667, 0.5304], ["Ga", 0.0, 0.5, 0.4885], ["Ga", 0.1667, 0.8333, 0.4885], ["Ga", 0.0, 0.0, 0.4885], ["Ga", 0.1667, 0.3333, 0.4885], ["Ga", 0.3333, 0.6667, 0.4885], ["Ga", 0.3333, 0.1667, 0.4885], ["Ga", 0.5, 0.5, 0.4885], ["Ga", 0.6667, 0.8333, 0.4885], ["Ga", 0.5, 0.0, 0.4885], ["Ga", 0.6667, 0.3333, 0.4885], ["Ga", 0.8333, 0.6667, 0.4885], ["Ga", 0.8333, 0.1667, 0.4885], ["N", 0.1667, 0.6667, 0.4749], ["N", 0.3333, 1.0, 0.4749], ["N", 0.1667, 0.1667, 0.4749], ["N", 0.3333, 0.5, 0.4749], ["N", 0.5, 0.8333, 0.4749], ["N", 0.5, 0.3333, 0.4749], ["N", 0.6667, 0.6667, 0.4749], ["N", 0.8333, 1.0, 0.4749], ["N", 0.6667, 0.1667, 0.4749], ["N", 0.8333, 0.5, 0.4749], ["N", 0.0, 0.8333, 0.4749], ["N", 1.0, 0.3333, 0.4749], ["Ga", 0.1667, 0.6667, 0.4331], ["Ga", 0.3333, 1.0, 0.4331], ["Ga", 0.1667, 0.1667, 0.4331], ["Ga", 0.3333, 0.5, 0.4331], ["Ga", 0.5, 0.8333, 0.4331], ["Ga", 0.5, 0.3333, 0.4331], ["Ga", 0.6667, 0.6667, 0.4331], ["Ga", 0.8333, 1.0, 0.4331], ["Ga", 0.6667, 0.1667, 0.4331], ["Ga", 0.8333, 0.5, 0.4331], ["Ga", 0.0, 0.8333, 0.4331], ["Ga", 1.0, 0.3333, 0.4331], ["N", 0.0, 0.5, 0.4194], ["N", 0.1667, 0.8333, 0.4194], ["N", 0.0, 0.0, 0.4194], ["N", 0.1667, 0.3333, 0.4194], ["N", 0.3333, 0.6667, 0.4194], ["N", 0.3333, 0.1667, 0.4194], ["N", 0.5, 0.5, 0.4194], ["N", 0.6667, 0.8333, 0.4194], ["N", 0.5, 0.0, 0.4194], ["N", 0.6667, 0.3333, 0.4194], ["N", 0.8333, 0.6667, 0.4194], ["N", 0.8333, 0.1667, 0.4194], ["Ga", 0.0, 0.5, 0.3776], ["Ga", 0.1667, 0.8333, 0.3776], ["Ga", 0.0, 0.0, 0.3776], ["Ga", 0.1667, 0.3333, 0.3776], ["Ga", 0.3333, 0.6667, 0.3776], ["Ga", 0.3333, 0.1667, 0.3776], ["Ga", 0.5, 0.5, 0.3776], ["Ga", 0.6667, 0.8333, 0.3776], ["Ga", 0.5, 0.0, 0.3776], ["Ga", 0.6667, 0.3333, 0.3776], ["Ga", 0.8333, 0.6667, 0.3776], ["Ga", 0.8333, 0.1667, 0.3776], ["N", 0.1667, 0.6667, 0.3639], ["N", 0.3333, 1.0, 0.3639], ["N", 0.1667, 0.1667, 0.3639], ["N", 0.3333, 0.5, 0.3639], ["N", 0.5, 0.8333, 0.3639], ["N", 0.5, 0.3333, 0.3639], ["N", 0.6667, 0.6667, 0.3639], ["N", 0.8333, 1.0, 0.3639], ["N", 0.6667, 0.1667, 0.3639], ["N", 0.8333, 0.5, 0.3639], ["N", 0.0, 0.8333, 0.3639], ["N", 1.0, 0.3333, 0.3639], ["H", 0.3333, 1.0, 0.3421], ["H", 0.1667, 0.1667, 0.3421], ["H", 0.3333, 0.5, 0.3421], ["H", 0.5, 0.8333, 0.3421], ["H", 0.6667, 0.6667, 0.3421], ["H", 0.6667, 0.1667, 0.3421], ["H", 0.8333, 0.5, 0.3421], ["H", 0.0, 0.8333, 0.3421], ["H", 1.0, 0.3333, 0.3421], ["Ga", 0.9929, 0.4962, 0.9997], ["Ga", 0.1623, 0.8277, 0.0074], ["Ga", 0.9989, 0.9965, 0.9986], ["Ga", 0.165, 0.3342, 0.9992], ["Ga", 0.3337, 0.6624, 0.9978], ["Ga", 0.3268, 0.1638, 0.9978], ["Ga", 0.4972, 0.4984, 0.999], ["Ga", 0.6632, 0.8287, 0.9981], ["Ga", 0.4949, 0.9927, 0.9985], ["Ga", 0.6639, 0.3319, 0.9992], ["Ga", 0.8278, 0.6599, 0.001], ["Ga", 0.8287, 0.163, 0.0024], ["N", 0.1667, 0.6624, 0.0135], ["N", 0.3301, 0.9984, 0.0127], ["N", 0.1638, 0.1645, 0.0135], ["N", 0.332, 0.4993, 0.0138], ["N", 0.4964, 0.8288, 0.0133], ["N", 0.4949, 0.3288, 0.0124], ["N", 0.6638, 0.6631, 0.0136], ["N", 0.8311, 0.9945, 0.014], ["N", 0.6587, 0.1625, 0.0132], ["N", 0.8286, 0.4966, 0.0151], ["N", 0.9953, 0.828, 0.0141], ["N", 0.9968, 0.3322, 0.0142], ["Ga", 0.1673, 0.6639, 0.0558], ["Ga", 0.3354, 0.0025, 0.0555], ["Ga", 0.1663, 0.1668, 0.0548], ["Ga", 0.3333, 0.5, 0.055], ["Ga", 0.4998, 0.8323, 0.0547], ["Ga", 0.4995, 0.3332, 0.0545], ["Ga", 0.6656, 0.6663, 0.055], ["Ga", 0.8328, 0.9985, 0.0551], ["Ga", 0.6655, 0.1666, 0.055], ["Ga", 0.8327, 0.4994, 0.0558], ["Ga", 0.9974, 0.8331, 0.0562], ["Ga", 0.0002, 0.3332, 0.0554], ["N", 0.0, 0.5, 0.0692], ["N", 0.1667, 0.8333, 0.0692], ["N", 0.0, 0.0, 0.0692], ["N", 0.1667, 0.3333, 0.0692], ["N", 0.3333, 0.6667, 0.0692], ["N", 0.3333, 0.1667, 0.0692], ["N", 0.5, 0.5, 0.0692], ["N", 0.6667, 0.8333, 0.0692], ["N", 0.5, 0.0, 0.0692], ["N", 0.6667, 0.3333, 0.0692], ["N", 0.8333, 0.6667, 0.0692], ["N", 0.8333, 0.1667, 0.0692], ["Ga", 0.0, 0.5, 0.111], ["Ga", 0.1667, 0.8333, 0.111], ["Ga", 0.0, 0.0, 0.111], ["Ga", 0.1667, 0.3333, 0.111], ["Ga", 0.3333, 0.6667, 0.111], ["Ga", 0.3333, 0.1667, 0.111], ["Ga", 0.5, 0.5, 0.111], ["Ga", 0.6667, 0.8333, 0.111], ["Ga", 0.5, 0.0, 0.111], ["Ga", 0.6667, 0.3333, 0.111], ["Ga", 0.8333, 0.6667, 0.111], ["Ga", 0.8333, 0.1667, 0.111], ["N", 0.1667, 0.6667, 0.1247], ["N", 0.3333, 1.0, 0.1247], ["N", 0.1667, 0.1667, 0.1247], ["N", 0.3333, 0.5, 0.1247], ["N", 0.5, 0.8333, 0.1247], ["N", 0.5, 0.3333, 0.1247], ["N", 0.6667, 0.6667, 0.1247], ["N", 0.8333, 1.0, 0.1247], ["N", 0.6667, 0.1667, 0.1247], ["N", 0.8333, 0.5, 0.1247], ["N", 0.0, 0.8333, 0.1247], ["N", 1.0, 0.3333, 0.1247], ["Ga", 0.1667, 0.6667, 0.1665], ["Ga", 0.3333, 1.0, 0.1665], ["Ga", 0.1667, 0.1667, 0.1665], ["Ga", 0.3333, 0.5, 0.1665], ["Ga", 0.5, 0.8333, 0.1665], ["Ga", 0.5, 0.3333, 0.1665], ["Ga", 0.6667, 0.6667, 0.1665], ["Ga", 0.8333, 1.0, 0.1665], ["Ga", 0.6667, 0.1667, 0.1665], ["Ga", 0.8333, 0.5, 0.1665], ["Ga", 0.0, 0.8333, 0.1665], ["Ga", 1.0, 0.3333, 0.1665], ["N", 0.0, 0.5, 0.1802], ["N", 0.1667, 0.8333, 0.1802], ["N", 0.0, 0.0, 0.1802], ["N", 0.1667, 0.3333, 0.1802], ["N", 0.3333, 0.6667, 0.1802], ["N", 0.3333, 0.1667, 0.1802], ["N", 0.5, 0.5, 0.1802], ["N", 0.6667, 0.8333, 0.1802], ["N", 0.5, 0.0, 0.1802], ["N", 0.6667, 0.3333, 0.1802], ["N", 0.8333, 0.6667, 0.1802], ["N", 0.8333, 0.1667, 0.1802], ["Ga", 0.0, 0.5, 0.222], ["Ga", 0.1667, 0.8333, 0.222], ["Ga", 0.0, 0.0, 0.222], ["Ga", 0.1667, 0.3333, 0.222], ["Ga", 0.3333, 0.6667, 0.222], ["Ga", 0.3333, 0.1667, 0.222], ["Ga", 0.5, 0.5, 0.222], ["Ga", 0.6667, 0.8333, 0.222], ["Ga", 0.5, 0.0, 0.222], ["Ga", 0.6667, 0.3333, 0.222], ["Ga", 0.8333, 0.6667, 0.222], ["Ga", 0.8333, 0.1667, 0.222], ["N", 0.1667, 0.6667, 0.2357], ["N", 0.3333, 1.0, 0.2357], ["N", 0.1667, 0.1667, 0.2357], ["N", 0.3333, 0.5, 0.2357], ["N", 0.5, 0.8333, 0.2357], ["N", 0.5, 0.3333, 0.2357], ["N", 0.6667, 0.6667, 0.2357], ["N", 0.8333, 1.0, 0.2357], ["N", 0.6667, 0.1667, 0.2357], ["N", 0.8333, 0.5, 0.2357], ["N", 0.0, 0.8333, 0.2357], ["N", 1.0, 0.3333, 0.2357], ["H", 0.3333, 1.0, 0.2575], ["H", 0.1667, 0.1667, 0.2575], ["H", 0.3333, 0.5, 0.2575], ["H", 0.5, 0.8333, 0.2575], ["H", 0.6667, 0.6667, 0.2575], ["H", 0.6667, 0.1667, 0.2575], ["H", 0.8333, 0.5, 0.2575], ["H", 0.0, 0.8333, 0.2575], ["H", 1.0, 0.3333, 0.2575], ["Sc", 0.6582, 0.179, 0.6615], ["O", 0.7525, 0.637, 0.7997], ["Sc", 0.5075, 0.656, 0.9323], ["O", 0.346, 0.7951, 0.6915], ["Si", 0.4414, 0.9429, 0.7098], ["O", 0.7643, 0.8337, 0.7592], ["N", 0.2421, 0.3487, 0.7816], ["O", 0.2177, 0.0642, 0.8254], ["N", 0.4711, 0.7957, 0.9035], ["O", 0.492, 0.6346, 0.7986], ["O", 0.8246, 0.6472, 0.9603], ["O", 0.8261, 0.6725, 0.6364], ["Sc", 0.1618, 0.0138, 0.9292], ["O", 0.6042, 0.2936, 0.8883], ["O", 0.4669, 0.4758, 0.7423], ["Sc", 0.114, 0.4823, 0.9373], ["Sc", 0.1894, 0.0347, 0.6566], ["Sc", 0.7994, 0.2986, 0.8899], ["N", 0.3384, 0.2407, 0.6402], ["Sc", 0.8266, 0.8211, 0.9389], ["N", 0.3156, 0.2128, 0.738], ["O", 0.377, 0.9946, 0.7919], ["O", 0.9718, 0.8112, 0.9021], ["O", 0.582, 0.7595, 0.8458], ["O", 0.0306, 0.0975, 0.7445], ["Sc", 0.4785, 0.0876, 0.8898], ["O", 0.0482, 0.5017, 0.6391], ["Sc", 0.8971, 0.5936, 0.8198], ["O", 0.7745, 0.0862, 0.7596], ["O", 0.9745, 0.2984, 0.9117], ["O", 0.4755, 0.3931, 0.8467], ["N", 0.7901, 0.6308, 0.8577], ["Sc", 0.7978, 0.1757, 0.7207], ["Sc", 0.5138, 0.8492, 0.6622], ["O", 0.3121, 0.1582, 0.9579], ["O", 0.7379, 0.649, 0.687], ["Sc", 0.8155, 0.527, 0.7025], ["N", 0.1963, 0.4303, 0.6877], ["O", 0.6896, 0.3672, 0.9606], ["N", 0.2438, 0.4977, 0.8489], ["Sc", 0.522, 0.3126, 0.7256], ["N", 0.6805, 0.8167, 0.646], ["O", 0.3747, 0.0483, 0.7063], ["N", 0.6281, 0.3116, 0.6368], ["Sc", 0.4202, 0.2063, 0.8218], ["N", 0.0053, 0.9827, 0.9585], ["N", 0.9805, 0.5164, 0.9605], ["Sc", 0.2522, 0.526, 0.7994], ["N", 0.6545, 0.8157, 0.9578], ["O", 0.4237, 0.4482, 0.9031], ["N", 0.622, 0.9219, 0.7978], ["Sc", 0.9889, 0.1599, 0.9447], ["N", 0.1614, 0.3379, 0.9591], ["Sc", 0.6562, 0.8814, 0.8831], ["O", 0.3616, 0.7611, 0.8221], ["O", 0.8282, 0.9976, 0.9152], ["Sc", 0.3196, 0.4723, 0.6548], ["O", 0.4312, 0.9057, 0.7434], ["Sc", 0.2972, 0.6816, 0.8698], ["Sc", 0.0231, 0.3659, 0.8436], ["Sc", 0.8611, 0.0303, 0.6584], ["O", 0.3195, 0.651, 0.9576], ["O", 0.3446, 0.6642, 0.6413], ["Si", 0.8369, 0.7703, 0.88], ["O", 0.9294, 0.4722, 0.8593], ["Sc", 0.9625, 0.1377, 0.886], ["Si", 0.8303, 0.5048, 0.949], ["Sc", 0.298, 0.3687, 0.8668], ["O", 0.4802, 0.9642, 0.9595], ["O", 0.0424, 0.3906, 0.8026], ["N", 0.5359, 0.5187, 0.6432], ["N", 0.5115, 0.3439, 0.7835], ["Sc", 0.2274, 0.8177, 0.7686], ["O", 0.6507, 0.0846, 0.901], ["Sc", 0.1501, 0.5274, 0.7258], ["Si", 0.3696, 0.3411, 0.7642], ["Sc", 0.1734, 0.6892, 0.6633], ["O", 0.1522, 0.0648, 0.696], ["O", 0.4797, 0.496, 0.9598], ["O", 0.0796, 0.7655, 0.8013], ["Si", 0.699, 0.6688, 0.6545], ["O", 0.818, 0.1446, 0.9634], ["Si", 0.2389, 0.049, 0.724], ["Sc", 0.6113, 0.59, 0.8297], ["O", 0.1624, 0.7559, 0.8582], ["Sc", 0.5557, 0.0378, 0.7738], ["O", 0.533, 0.9986, 0.6373], ["O", 0.0309, 0.5714, 0.6968], ["Sc", 0.6439, 0.6175, 0.7628], ["N", 0.1418, 0.9031, 0.7428], ["O", 0.8833, 0.9229, 0.8637], ["O", 0.5423, 0.3463, 0.6853], ["Sc", 0.0267, 0.2377, 0.7751], ["O", 0.4367, 0.0697, 0.8483], ["N", 0.7281, 0.4943, 0.7427], ["Sc", 0.0136, 0.6449, 0.8873], ["O", 0.6367, 0.2307, 0.7526], ["O", 0.8517, 0.1936, 0.8616], ["Sc", 0.1134, 0.2246, 0.7118], ["Sc", 0.3236, 0.3286, 0.9397], ["O", 0.8232, 0.5032, 0.9135], ["O", 0.8336, 0.1855, 0.6394], ["Sc", 0.2611, 0.898, 0.829], ["Sc", 0.6598, 0.0002, 0.9406], ["O", 0.2171, 0.6269, 0.7623], ["Si", 0.5119, 0.3497, 0.6513], ["N", 0.1813, 0.8527, 0.643], ["N", 0.9282, 0.1614, 0.6905], ["N", 0.6033, 0.0165, 0.6943], ["Sc", 0.0306, 0.036, 0.8322], ["O", 0.7937, 0.3258, 0.6923], ["O", 0.3028, 0.9656, 0.9129], ["N", 0.6912, 0.7156, 0.9016], ["O", 0.0199, 0.0294, 0.638], ["N", 0.1715, 0.6332, 0.9064], ["Sc", 0.6291, 0.4828, 0.8903], ["Sc", 0.9817, 0.3658, 0.6732], ["Si", 0.679, 0.3782, 0.7718], ["Si", 0.7691, 0.9605, 0.78], ["O", 0.0125, 0.3339, 0.7363], ["O", 0.7827, 0.4097, 0.7983], ["N", 0.9287, 0.0275, 0.7965], ["Sc", 0.987, 0.9255, 0.7631], ["Sc", 0.3288, 0.8052, 0.9303], ["O", 0.1011, 0.2155, 0.8529], ["Si", 0.5149, 0.7783, 0.8157], ["O", 0.1503, 0.1718, 0.9107]]}, "definitions": "The barrier for holes is the channel's valence edge less the insulator's, and that for electrons is the insulator's conduction edge less the channel's. By our own rule, the glass's valence edge passes over one filled level for every 20 anions, which in oxides usually puts it 0.2 to 0.7 eV under the highest, and with nitrogen can put it further. Its conduction edge passes over up to as many empty levels that are spread over fewer than ten atoms.", "run_times": ["r²SCAN and HSE06 on the channel's crystal (4 atoms): 11 s on 16 vCPUs (Intel Xeon).", "melt, quench and vibrations of the glass with PET-MAD, 6 runs (110 atoms): 1,286 to 1,954 s each on 4 vCPUs (AMD EPYC, Intel Xeon).", "r²SCAN relaxation of the glass in the DFT code, 6 runs (110 atoms): 197 to 553 s each on 16 vCPUs (Intel Xeon).", "levels of the glass in the DFT code, once with HSE06 and twice with dielectric-dependent PBE0, 6 runs (110 atoms): 325 to 717 s each on 16 vCPUs (Intel Xeon).", "melt and quench of the insulator on the channel with PET-MAD, 10 runs (295 atoms): 1,172 to 1,788 s each on 16 vCPUs (AMD EPYC).", "r²SCAN relaxation of the stack in the DFT code, 10 runs (385 atoms): 402 to 968 s each on 16 vCPUs (Intel Xeon)."]}